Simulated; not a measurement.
{"formula": "CaNi2", "space_group": "Fd-3m", "property": "phonon spectrum", "method": {"name": "harmonic phonons by finite displacements in r²SCAN", "program": "The DFT code for the forces and phonopy 4.13 for the interpolation, with our own scripts for the force constants and sums", "known_error": "In our tests on crystals that r²SCAN makes magnetic metals, the highest optical frequency at Γ, without any longitudinal shift, was typically 4% from the measured one and at worst 19% (12 crystals), but it gave a stable ferromagnet (hcp Co) a large imaginary mode in two programs."}, "notes": ["The force constants are from frozen waves at 6 distinct wavevectors, on a superlattice that is at least 14 Å across.", "The electrons are smeared by 0.15 eV, which weakens any anomaly that comes from the Fermi surface.", "The sums over the modes are given whether or not the crystal survives to each temperature, and leave out anharmonicity, thermal expansion, the electrons' part and the spins' part.", "The k-points can move a metal's low modes far: in our tests a denser mesh raised one by half in one metal, and made a large imaginary one real in another.", "The spectrum is that of this magnetic state, and weak moments that the real metal lacks could hide an instability.", "An instability that the Fermi surface causes between the calculated wavevectors could be missed, as could a weak one to a uniform strain.", "The Debye temperature is that of a Debye spectrum with the same mean frequency, and can lie far from the usual one, which rests on the sound waves.", "The dispersion's lines are in the reciprocal axes of the conventional cell, and run from Γ up to the wave that doubles the primitive cell. A point with * is interpolated, which is least sure for the lowest branches, and can make a real mode imaginary."], "caution": "The crystal's structure or ground state is in some doubt; see the notes after the results.", "structure": {"origin_choice": 2, "cell": {"a": 7.12}, "sites": [["Ca", "8a", 0.125, 0.125, 0.125], ["Ni", "16d", 0.5, 0.5, 0.5]], "relaxed_in": "r²SCAN", "starting_structure": "a calculated one from the Materials Project"}, "values": {"has_imaginary_modes": false, "highest_frequency_cm-1": 259, "optical_frequencies_at_gamma_cm-1": [144, 144, 144, 168, 168, 168, 171, 171, 216, 216, 216, 231, 236, 236, 236], "frequencies_at_zone_boundary_cm-1": {"L": [99, 99, 100, 100, 149, 157, 157, 167, 168, 179, 179, 183, 190, 190, 220, 237, 251, 251], "X": [124, 124, 127, 127, 137, 137, 155, 155, 165, 165, 182, 182, 193, 193, 210, 210, 259, 259]}, "dispersion_cm-1": {"(ζ, 0, 0)": {"ζ = 0": [0, 0, 0, 144, 144, 144, 169, 169, 169, 171, 171, 216, 216, 216, 231, 236, 236, 236], "ζ = 1/4*": [35, 35, 58, 145, 145, 148, 164, 169, 169, 171, 171, 203, 203, 213, 228, 238, 245, 245], "ζ = 1/2": [67, 67, 111, 144, 144, 152, 159, 168, 172, 172, 172, 181, 181, 206, 220, 237, 253, 253], "ζ = 3/4*": [98, 98, 138, 138, 149, 150, 155, 155, 165, 169, 174, 179, 179, 199, 208, 228, 257, 257], "ζ = 1": [124, 124, 127, 127, 137, 137, 155, 155, 165, 165, 182, 182, 193, 193, 210, 210, 259, 259]}, "(ζ, ζ, 0)": {"ζ = 0": [0, 0, 0, 144, 144, 144, 169, 169, 169, 171, 171, 216, 216, 216, 231, 236, 236, 236], "ζ = 1/4*": [42, 49, 85, 142, 146, 151, 159, 168, 170, 171, 174, 194, 194, 211, 228, 241, 245, 248], "ζ = 1/2": [81, 95, 136, 136, 139, 140, 153, 164, 170, 171, 173, 174, 195, 199, 218, 238, 249, 253], "ζ = 3/4*": [116, 124, 128, 130, 130, 137, 147, 156, 167, 174, 177, 185, 188, 209, 209, 216, 254, 256], "ζ = 1": [124, 124, 127, 127, 137, 137, 155, 155, 165, 165, 182, 182, 193, 193, 210, 210, 259, 259]}, "(ζ, ζ, ζ)": {"ζ = 0": [0, 0, 0, 144, 144, 144, 169, 169, 169, 171, 171, 216, 216, 216, 231, 236, 236, 236], "ζ = 1/8*": [27, 27, 54, 144, 144, 150, 168, 168, 169, 170, 170, 202, 211, 211, 230, 240, 240, 243], "ζ = 1/4*": [53, 53, 104, 136, 136, 162, 162, 163, 170, 172, 172, 181, 202, 202, 226, 246, 246, 247], "ζ = 3/8*": [77, 77, 120, 120, 144, 158, 159, 159, 169, 176, 176, 182, 194, 194, 221, 243, 249, 249], "ζ = 1/2": [99, 99, 100, 100, 149, 157, 157, 167, 168, 179, 179, 183, 190, 190, 220, 237, 251, 251]}}, "density_of_states": {"bin_width_cm-1": 20, "percent_of_modes": [0, 0, 1, 2, 4, 6, 11, 17, 22, 11, 8, 5, 12]}, "mean_frequency_cm-1": 171, "mean_frequency_by_element_cm-1": {"Ca": 191, "Ni": 161}, "debye_temperature_of_the_mean_frequency_K": 328, "widest_gap_cm-1": 0, "zero_point_energy_meV_per_atom": 31.8, "vibrational_free_energy_meV_per_atom": {"50 K": 32, "100 K": 29, "200 K": 12, "298 K": -16, "600 K": -144, "1000 K": -373}, "vibrational_entropy_J_per_K_mol_atoms": {"50 K": 2.0, "100 K": 9.3, "200 K": 22.5, "298 K": 31.6, "600 K": 48.5, "1000 K": 61.1}, "isochoric_heat_capacity_J_per_K_mol_atoms": {"50 K": 5.6, "100 K": 15.4, "200 K": 21.9, "298 K": 23.5, "600 K": 24.6, "1000 K": 24.8}, "isochoric_specific_heat_at_298_K_J_per_g_K": 0.447, "mean_on_site_force_constant_N_per_m": {"Ca": 93, "Ni": 95}, "rms_displacement_along_one_axis_at_298_K_Å": {"Ca": 0.091, "Ni": 0.083}, "rms_displacement_along_one_axis_at_0_K_Å": {"Ca": 0.05, "Ni": 0.044}}, "ground_state": {"method": "r²SCAN", "program": "dft", "energy_above_hull_meV_per_atom": 0, "magnetic_order": "ferromagnetic", "kind_of_order_is_decided_in_this_method": false}, "notes_on_the_results": {"notes": ["The zone's boundary is listed only where a wave doubles the cell. The softest mode there has 97% of its kinetic energy on Ni, and moves the atoms mostly across the wavevector. Ni moves furthest.", "The spectrum has no gap wider than 6 cm⁻¹.", "The forces are those of its calculated ferromagnetic order at 0 K.", "The remaining notes are on the crystal's structure and ground state.", "The magnetic order is undecided, since the lowest states are too close to rank with confidence. DFT often gives a metal weak moments that the real one lacks, so this one's may not be real."]}, "run_times": {"this_property": ["r²SCAN single point (6 atoms, 1,024 k-points, spin-polarised): 14 s on 4 vCPUs (AMD EPYC 9R45).", "r²SCAN single point, 14 runs (spin-polarised): from 34 s (6 atoms, 1,024 k-points) to 3.6 min (24 atoms, 256 k-points) on 16 vCPUs (AMD EPYC), summing to 29 min.", "phonopy, phonon spectrum and thermal properties from given force constants (6 atoms): 2 s on 4 vCPUs (AMD EPYC).", "phonopy, phonon density of states from given force constants (6 atoms): 2 s on 4 vCPUs (AMD EPYC).", "phonopy, phonon dispersion from given force constants (6 atoms): 1 s on 4 vCPUs (AMD EPYC).", "Together these used 7.9 vCPU-hours."]}}